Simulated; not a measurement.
{"formula": "AlSb", "space_group": "F-43m", "property": "the optical frequencies, with the atoms that move in each", "method": {"name": "lattice dynamics at Γ, starting from the crystal as relaxed in B3LYP", "program": "our DFT code", "run_in": "B3LYP", "as_run": ["Our DFT code calculated the vibrations at Γ by perturbation theory in B3LYP, for the relaxed crystal."], "in_general": "The harmonic frequencies at the zone centre of the primitive cell are calculated in the ground state's own method and magnetic order, for a metal or an insulator. They leave out the longitudinal shift, anharmonicity and the rest of the zone, so they can't show that a crystal is stable. Against 15 or more crystals' measurements, r²SCAN's and HSE06's highest frequency was typically 2 or 3% off, more if soft. Our DFT code gives the force constants, or VASP the forces on displaced atoms, from which our own scripts take them. The scripts impose the crystal's symmetry and the acoustic sum rule, and find the modes."}, "notes": ["Our DFT code calculated the vibrations at Γ by perturbation theory in B3LYP, for the relaxed crystal."], "values": {"lowest_optical_vibration_at_Γ_in_cm⁻¹": 307, "highest_vibration_at_Γ_without_the_longitudinal_shift_in_cm⁻¹": 307}, "structure": {"cell": {"a": 6.243}, "sites": [["Al", "4a", 0, 0, 0], ["Sb", "4c", 0.25, 0.25, 0.25]], "relaxed_in": "B3LYP", "starting_structure": "a measured one from the Crystallography Open Database"}, "notes_on_the_results": {"notes": ["Optical vibrations at Γ in cm⁻¹: 307 (×3). Its kinetic energy is 82% Al and 18% Sb. In a polar crystal these are the transverse frequencies.", "Each element's frequency in cm⁻¹, if one of its atoms moved in every primitive cell, all in step, with the other atoms held, as a root mean square over sites and directions: Al 278 and Sb 131. The root mean square of all the frequencies at Γ, with the three acoustic ones as zero, is 217 cm⁻¹."]}, "run_times": {"this_calculation": ["Our DFT code, B3LYP DFPT Γ-point phonons with their ground state (2 atoms, 6×6×6 k-mesh): 24 s on 16 vCPUs (Intel Xeon)."]}}